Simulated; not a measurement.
{"molecule": "ScH2(OH)", "what": "The cross section and rate for the ionisation of dihydrido(hydroxo)scandium by electrons, with its polarisability, in the gas", "formula": "H3OSc", "ligands": {"OH": "hydroxo"}, "about": "Each species is calculated as one molecule in vacuum, in its lowest form found. Molecules are chosen to fill series, and some have never been made.", "series": ["The ions of MH2(OH), in the gas", "The ions of Sc(OH)X2, in the gas", "The ions of ScH2X, in the gas", "The ions of ScH₃₋ₙ(OH)ₙ, in the gas"], "method": {"structure": "The lowest form found of the neutral, a singlet, from starts that the learned potential OrbMol-v2 proposed. It was relaxed in ωB97X-D3(BJ), in PySCF.", "cross_section": "The binary-encounter-Bethe (BEB) model of Kim and Rudd (Phys. Rev. A 50, 3954), a formula with no fitted constant, on the binding and kinetic energies of Hartree–Fock orbitals from PySCF 2.15.1. Those are in def2-TZVP. The level with the largest share (99%) of the orbital that ωB97X-D3(BJ)'s ion lacks is moved to ωB97M-V's vertical ionisation energy, as is any that lies above that, and the others keep Hartree–Fock's energies, which are often too deep. The rates depend strongly on those levels, so they're rougher than the peak. It's the total over all the ions that a collision gives, but leaves out excitation followed by autoionisation. Orbitals of like energies are listed together. Atoms beyond Ne have that basis uncontracted, and SBKJC core potentials, after Huo and Kim (Chem. Phys. Lett. 319, 576). Ionisation from those cores is left out.", "on_G₀W₀'s_levels": "The same sum, on ωB97X-D3(BJ)'s orbitals in that basis, with their binding energies from PySCF's G₀W₀ (density-fitted, by analytic continuation), and with no level moved. Each estimates a band of the photoelectron spectrum, without spin–orbit coupling, though beyond about 20 eV a real band often breaks up into satellites. Levels that DFT puts deeper than 40 eV only keep DFT's energies, and are marked so. A level's make-up is Löwdin's, in the free atoms' orbitals.", "dipole_and_polarisability": "ωB97M-V without its VV10 term, in PySCF, with all electrons in x2c-TZVPPall and diffuse functions. The polarisability is the electronic part alone, from the dipole in small static fields."}, "checks_against_measurements": ["On 1 measured peak cross section of a transition metal's compound, BEB on Hartree–Fock's levels is off by 0.30 Å² (2.0%), but that is too few to judge. BEB on G₀W₀'s levels is off by 9.7%.", "The rates, and the cross sections away from the peak, aren't checked.", "On 23 measured first photoelectron bands of transition metals' compounds (mostly closed shells), G₀W₀ is off by a mean of 0.25 eV (2.6%) and at most 0.7 eV, which passes the limit of 5% that was set beforehand. Their deeper levels aren't checked.", "On 16 measured polarisabilities (of hydrides, halides, three metallocenes and OsO4), ωB97M-V is off by a mean of 0.31 Å³ (3.6%), which passes the limit of 6% that was set beforehand, as do its trends. It had no case like this one, so this counts as unchecked."], "vertical_ionisation_energy_eV": {"ωB97M-V": 9.69, "PBE0-D3(BJ)": 9.36, "r²SCAN-D4": 9.17, "B2GP-PLYP-D3(BJ)": 9.56, "CCSD(T)": 9.72}, "Hartree–Fock_orbitals_[binding_eV,kinetic_eV,electrons]": [[10.3, 19.3, 2, "moved to the ionisation energy"], [11.2, 15.6, 2], [13.7, 56.4, 4], [18.4, 56.4, 2], [34.9, 75.2, 2], [45.0, 57.1, 6], [72.6, 32.6, 2], [558.9, 794.4, 2]], "BEB_cross_section_Å²": {"10 eV": 0.0577, "12 eV": 0.563, "15 eV": 1.61, "20 eV": 3.2, "30 eV": 5.08, "50 eV": 6.31, "70 eV": 6.54, "100 eV": 6.32, "200 eV": 5.04, "500 eV": 3.0, "1000 eV": 1.83}, "its_peak": {"eV": 70, "Å²": 6.54}, "BEB_rate_coefficient_for_Maxwellian_electrons_m³_per_s": {"kT = 2 eV": {"value": 2.7e-16, "with_the_methods'_highest_and_lowest_ionisation_energies": [2.7e-16, 3.5e-16]}, "kT = 3 eV": {"value": 2e-15, "with_the_methods'_highest_and_lowest_ionisation_energies": [2e-15, 2.4e-15]}, "kT = 5 eV": {"value": 1.2e-14, "with_the_methods'_highest_and_lowest_ionisation_energies": [1.2e-14, 1.3e-14]}, "kT = 10 eV": {"value": 5.3e-14, "with_the_methods'_highest_and_lowest_ionisation_energies": [5.3e-14, 5.7e-14]}}, "on_G₀W₀'s_levels": {"G₀W₀_levels_[binding_eV,kinetic_eV,electrons,make-up]": [[9.7, 22.9, 2, "75% H 1s"], [10.5, 17.9, 2, "61% H 1s, 23% Sc 4s"], [12.3, 57.9, 4, "88% O 2p"], [17.0, 59.0, 2, "70% O 2p"], [30.3, 75.7, 2, "73% O 2s"], [39.8, 56.5, 6, "98% Sc 3p"], [62.3, 32.3, 2, "98% Sc 3s", "DFT's"], [522.7, 793.8, 2, "100% O 1s", "DFT's"]], "BEB_cross_section_Å²": {"10 eV": 0.0518, "12 eV": 0.641, "15 eV": 1.87, "20 eV": 3.56, "30 eV": 5.5, "50 eV": 6.87, "70 eV": 7.14, "100 eV": 6.92, "200 eV": 5.52, "500 eV": 3.28, "1000 eV": 2.0}, "its_peak": {"eV": 71, "Å²": 7.14}, "BEB_rate_coefficient_for_Maxwellian_electrons_m³_per_s": {"kT = 2 eV": 3.1e-16, "kT = 3 eV": 2.3e-15, "kT = 5 eV": 1.3e-14, "kT = 10 eV": 5.9e-14}, "agreement": "Its first level, at 9.69 eV, is within 1% of ωB97M-V's vertical ionisation energy. Its peak is 9% above that on Hartree–Fock's levels, and its rate at kT = 3 eV is 13% above theirs."}, "in_ωB97M-V": {"dipole_moment_D": 2.19, "mean_polarisability_Å³": 6.91}, "atoms_in_ωB97X-D3(BJ)_Å": "Sc 0.000 0.000 0.000; H 0.524 -1.758 -0.116; H 1.074 1.357 -0.617; O -1.638 0.411 0.745; H -2.488 0.609 1.128", "run_times": ["ωB97X-D3(BJ) relaxations of a neutral species, with its vibrations, and its single points in four functionals and with spin–orbit coupling, and its ions at that structure, its Hartree–Fock orbitals and its dipole in small fields, in PySCF (5 atoms): 139 s on 4 vCPUs (AMD EPYC).", "ωB97X-D3(BJ) single points of a neutral and its cation, with the neutral's Hartree–Fock orbitals and G0W0 levels, in PySCF (5 atoms): 19 s on 4 vCPUs (AMD EPYC)."]}